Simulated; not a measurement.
{"formula": "MgMn2O4", "space_group": "Imma", "property": "phonon spectrum", "method": {"name": "harmonic phonons by finite displacements in r²SCAN+U", "program": "The DFT code for the forces and phonopy 4.13 for the interpolation, with our own scripts for the force constants and sums", "known_error": "In our tests of r²SCAN on magnetic insulators, mostly with a U, the highest optical frequency at Γ, without any longitudinal shift, was typically 1% from the measured one and at worst 35% (17 crystals), and the entropy, which lacks the spins' part, up to 22% too low (4)."}, "notes": ["The force constants are from frozen waves at 5 distinct wavevectors, on a superlattice that is at least 11 Å across.", "The LO–TO splitting is from Born charges and ε∞ found by perturbation theory with PBEsol+U, on the crystal as relaxed in PBEsol+U, with a U of 3.9 eV on Mn, so the longitudinal modes and the highest frequency are less sure than the rest.", "The optical frequencies at Γ are without the shift of the longitudinal modes.", "The sums over the modes are given whether or not the crystal survives to each temperature, and leave out anharmonicity, thermal expansion and the spins' part.", "An instability between the calculated wavevectors could be missed, as could a weak one to a uniform strain.", "The Debye temperature is that of a Debye spectrum with the same mean frequency, and can lie far from the usual one, which rests on the sound waves.", "The dispersion's lines are in the reciprocal axes of the conventional cell, and run from Γ up to the wave that doubles the primitive cell. A point with * is interpolated, which is least sure for the lowest branches, and can make a real mode imaginary. At ζ = 0 the longitudinal modes have their shift for that direction.", "Wavevectors q are in the reciprocal axes of the conventional cell.", "The remaining notes are on the crystal's structure and ground state.", "In our tests on oxides, the gap in r²SCAN with a U missed measured ones by 0.5 eV on average, and was about as often too wide as too narrow.", "r²SCAN+U can choose the wrong magnetic order, or give one to a crystal that really has none."], "values": {"has_imaginary_modes": false, "highest_frequency_cm-1": 738, "optical_frequencies_at_gamma_cm-1": [178, 180, 191, 196, 201, 210, 211, 212, 220, 319, 320, 329, 341, 368, 386, 387, 407, 409, 414, 416, 417, 432, 442, 452, 473, 476, 478, 500, 502, 516, 535, 536, 553, 558, 573, 606, 623, 644, 654], "highest_longitudinal_frequency_at_gamma_cm-1": 738, "frequencies_at_zone_boundary_cm-1": {"q = (0, 1/2, 1/2)": [88, 90, 148, 153, 168, 202, 210, 211, 212, 234, 269, 274, 284, 323, 332, 358, 371, 379, 390, 398, 404, 408, 418, 419, 435, 443, 446, 464, 471, 483, 489, 490, 528, 536, 544, 549, 560, 592, 610, 617, 664, 668], "q = (1/2, 0, 1/2)": [104, 115, 128, 138, 179, 189, 194, 205, 215, 236, 266, 283, 299, 304, 305, 354, 362, 381, 386, 402, 411, 421, 422, 425, 438, 455, 468, 471, 483, 492, 493, 498, 520, 531, 536, 543, 568, 578, 627, 641, 666, 672], "q = (0, 0, 1)": [116, 128, 131, 148, 182, 194, 204, 208, 243, 244, 262, 291, 292, 305, 317, 347, 349, 371, 392, 397, 416, 416, 419, 432, 446, 448, 453, 457, 457, 474, 501, 514, 516, 545, 550, 561, 573, 574, 611, 612, 635, 705], "q = (1/2, 1/2, 0)": [131, 131, 146, 146, 184, 184, 204, 204, 251, 251, 270, 270, 303, 303, 314, 314, 376, 376, 395, 395, 419, 419, 431, 431, 440, 440, 456, 456, 479, 479, 526, 526, 529, 529, 540, 540, 568, 568, 616, 616, 653, 653]}, "dispersion_cm-1": {"(ζ, 0, 0)": {"ζ = 0": [0, 0, 0, 178, 180, 191, 196, 201, 210, 211, 212, 220, 319, 320, 329, 341, 368, 386, 399, 407, 414, 416, 417, 432, 442, 452, 470, 473, 478, 500, 502, 516, 535, 536, 544, 553, 558, 573, 623, 644, 653, 654], "ζ = 1/2*": [84, 123, 148, 154, 184, 185, 188, 204, 218, 221, 233, 287, 295, 326, 327, 345, 365, 369, 383, 408, 412, 416, 417, 423, 442, 462, 464, 471, 472, 502, 504, 521, 523, 527, 528, 563, 568, 576, 617, 641, 648, 665], "ζ = 1": [116, 128, 131, 148, 182, 194, 204, 208, 243, 244, 262, 291, 292, 305, 317, 347, 349, 371, 392, 397, 416, 416, 419, 432, 446, 448, 453, 457, 457, 474, 501, 514, 516, 545, 550, 561, 573, 574, 611, 612, 635, 705]}, "(0, ζ, 0)": {"ζ = 0": [0, 0, 0, 178, 191, 195, 196, 201, 210, 211, 214, 220, 319, 320, 329, 341, 380, 386, 387, 407, 409, 414, 416, 417, 434, 442, 452, 473, 476, 500, 502, 506, 516, 535, 536, 558, 573, 593, 606, 623, 644, 654], "ζ = 1/2*": [83, 113, 158, 164, 169, 185, 203, 221, 225, 232, 234, 264, 285, 333, 344, 352, 368, 375, 390, 393, 404, 417, 425, 425, 428, 434, 455, 473, 474, 477, 490, 510, 512, 524, 541, 552, 588, 592, 598, 618, 637, 672], "ζ = 1": [116, 128, 131, 148, 182, 194, 204, 208, 243, 244, 262, 291, 292, 305, 317, 347, 349, 371, 392, 397, 416, 416, 419, 432, 446, 448, 453, 457, 457, 474, 501, 514, 516, 545, 550, 561, 573, 574, 611, 612, 635, 705]}, "(0, 0, ζ)": {"ζ = 0": [0, 0, 0, 178, 180, 191, 196, 201, 210, 212, 216, 220, 320, 320, 329, 341, 368, 386, 387, 407, 409, 416, 417, 421, 432, 442, 473, 476, 478, 480, 500, 510, 516, 535, 542, 553, 558, 601, 606, 623, 654, 738], "ζ = 1/2*": [81, 91, 132, 145, 165, 190, 196, 208, 223, 224, 225, 250, 307, 328, 343, 347, 353, 376, 393, 397, 406, 418, 422, 425, 432, 453, 464, 465, 474, 485, 488, 489, 522, 525, 549, 554, 572, 600, 609, 618, 650, 723], "ζ = 1": [116, 128, 131, 148, 182, 194, 204, 208, 243, 244, 262, 291, 292, 305, 317, 347, 349, 371, 392, 397, 416, 416, 419, 432, 446, 448, 453, 457, 457, 474, 501, 514, 516, 545, 550, 561, 573, 574, 611, 612, 635, 705]}}, "density_of_states": {"bin_width_cm-1": 40, "percent_of_modes": [0, 1, 3, 6, 6, 9, 4, 4, 7, 8, 13, 10, 7, 9, 5, 4, 4, 1, 0]}, "mean_frequency_cm-1": 390, "mean_frequency_by_element_cm-1": {"Mg": 352, "Mn": 273, "O": 458}, "debye_temperature_of_the_mean_frequency_K": 748, "widest_gap_cm-1": 0, "zero_point_energy_meV_per_atom": 72.5, "vibrational_free_energy_meV_per_atom": {"50 K": 72, "100 K": 72, "200 K": 66, "298 K": 53, "600 K": -20, "1000 K": -173}, "vibrational_entropy_J_per_K_mol_atoms": {"50 K": 0.5, "100 K": 2.6, "200 K": 9.1, "298 K": 15.5, "600 K": 30.3, "1000 K": 42.4}, "isochoric_heat_capacity_J_per_K_mol_atoms": {"50 K": 1.4, "100 K": 5.4, "200 K": 13.7, "298 K": 18.4, "600 K": 23.0, "1000 K": 24.2}, "isochoric_specific_heat_at_298_K_J_per_g_K": 0.65, "mean_on_site_force_constant_N_per_m": {"Mg": 197, "Mn": 306, "O": 214}, "rms_displacement_along_one_axis_at_298_K_Å": {"Mg": 0.071, "Mn": 0.066, "O": 0.072}, "rms_displacement_along_one_axis_at_0_K_Å": {"Mg": 0.048, "Mn": 0.038, "O": 0.052}, "rms_displacement_by_axis_at_298_K_Å": {"Mg": {"a": 0.071, "b": 0.069, "c": 0.073}, "Mn": {"a": 0.063, "b": 0.07, "c": 0.064}, "O": {"a": 0.07, "b": 0.074, "c": 0.071}}}, "structure": {"cell": {"a": 5.894, "b": 5.953, "c": 8.483}, "sites": [["Mg", "4a", 0, 0, 0], ["Mn", "4c", 0.25, 0.25, 0.25], ["Mn", "4e", 0, 0.25, 0.613], ["O", "8h", 0, 0.0331, 0.247], ["O", "8i", 0.2324, 0.25, 0.0286]], "relaxed_in": "r²SCAN+U (U = 1.7 eV on Mn)", "starting_structure": "a calculated one from the Alexandria database"}, "ground_state": {"method": "r²SCAN+U", "program": "dft", "energy_above_hull_meV_per_atom": 28, "magnetic_order": "antiferromagnetic"}, "notes_on_the_results": {"notes": ["The zone's boundary is listed only where a wave doubles the cell. The softest mode there has 61% of its kinetic energy on Mn and 32% on O.", "The spectrum has no gap wider than 6 cm⁻¹.", "The forces are those of its calculated antiferromagnetic order at 0 K.", "The remaining notes are on the crystal's structure and ground state.", "The crystal lies 28 meV per atom above another structure of this formula, a measured one (COD 1528844) in space group I4_1/amd."]}, "run_times": {"this_property": ["r²SCAN+U single point, 65 runs (spin-polarised): from 18 s to 3.9 min (both of those: 28 atoms, 192 k-points) on 16 vCPUs, summing to 85 min.", "PBEsol+U single point (28 atoms, 36 k-points, spin-polarised): 27 s on 4 vCPUs (Intel Xeon).", "PBEsol+U single point, 2 runs (28 atoms, spin-polarised): 9 s (150 k-points) and 10 s (192 k-points) on 16 vCPUs (AMD EPYC).", "PBEsol+U relaxation (28 atoms, 72 k-points, spin-polarised, 5 steps): 9 s on 16 vCPUs (AMD EPYC).", "PBEsol+U single point with band energies, 3 runs (28 atoms, 150 k-points, spin-polarised): from 10 s (bands at 17 k-points) to 23 s (bands at 108 k-points) on 16 vCPUs (AMD EPYC), summing to 49 s.", "PBEsol+U DFPT permittivity and Born charges with their ground state (28 atoms, 72 k-points, further k-points of its own for the field's response, spin-polarised): 2.2 min on 16 vCPUs (Intel Xeon).", "phonopy, phonon spectrum and thermal properties from given force constants (14 atoms): 10 s on 4 vCPUs (AMD EPYC).", "phonopy, phonon density of states from given force constants (14 atoms): 6 s on 4 vCPUs (AMD EPYC).", "phonopy, phonon dispersion from given force constants (14 atoms): 2 s on 4 vCPUs (AMD EPYC).", "Together these used 24 vCPU-hours."]}}